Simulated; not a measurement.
{"formula": "AgCrTiS4", "space_group": "Cm", "property": "relaxed structure and formation energy", "method": {"name": "r²SCAN", "program": "dft", "known_error": "On compounds other than oxides and halides in our tests, it missed measured formation enthalpies by 0.06 eV per atom and volumes by 1.6% on average. Its competing phases and elements may have used one too. Put on one zero, their energies agreed within 0.13 meV per atom in nine of ten, but about one magnetic run in fifty ended in another state."}, "notes": ["A learned potential took the relaxation's first steps, and DFT finished it. No distortion of lower symmetry was looked for, except any that an order of spins or orbitals brings, so the crystal may be unstable against one.", "The hull is built from a list of measured and predicted phases of these elements, in the same method. Most of those were relaxed by a learned potential and then loosely by DFT, which in a few left the potential's cell as it was.", "In our tests the cohesive energies of 22 transition metals missed by 0.4 eV per atom on average, and a compound carries its elements' errors in proportion.", "A label such as S1 counts that element's sites, in the structure's order.", "The formation energy is relative to fcc Ag, antiferromagnetic bcc Cr, ω-Ti (lower in r²SCAN than its usual form) and orthorhombic S₈.", "Its gap is called direct or indirect in the zone of the magnetic cell, which is twice as large as the crystal's primitive cell and folds its bands.", "r²SCAN can choose the wrong magnetic order, or give one to a crystal that really has none."], "caution": "Some of these results are doubtful; see the notes after them.", "structure": {"cell": {"a": 14.007, "b": 3.484, "c": 5.982, "beta": 114.79}, "sites": [["Ag", "2a", 0, 0, 0], ["Cr", "2a", 0.2523, 0, 0.2697], ["Ti", "2a", 0.7474, 0, 0.7314], ["S", "2a", 0.1362, 0, 0.48], ["S", "2a", 0.3532, 0, 0.0296], ["S", "2a", 0.6485, 0, -0.0042], ["S", "2a", 0.8617, 0, 0.5324]], "relaxed_in": "r²SCAN", "before_relaxation": {"source": "a calculated one from the Materials Project", "space_group": "Cm", "cell": {"a": 14.031, "b": 3.482, "c": 5.959, "beta": 114.08}, "sites": [["Ag", "2a", 0, 0, 0], ["Cr", "2a", 0.2526, 0, 0.2739], ["Ti", "2a", 0.7497, 0, 0.7234], ["S", "2a", 0.136, 0, 0.4806], ["S", "2a", 0.3518, 0, 0.0262], ["S", "2a", 0.6515, 0, 0.0009], ["S", "2a", 0.8647, 0, 0.5257]]}}, "values": {"formation_energy_eV_per_atom": -1.054, "energy_above_hull_meV_per_atom": 13, "cohesive_energy_eV_per_atom": 4.32, "band_gap_eV": 0.51, "gap_is_direct": true, "least_direct_gap_eV": 0.51, "density_g_per_cm3": 4.21, "volume_Å3_per_atom": 18.93, "magnetic_order": "antiferromagnetic", "kind_of_order_is_decided_in_this_method": true, "net_moment_μB_per_formula_unit": 0.0, "dimensions_of_bonding": 3, "is_polar": true, "nearest_neighbours_Å": {"Ti–S": 2.36, "Cr–S": 2.4, "Ag–S": 2.65}, "neighbours": {"Ag": "6 S at 2.65 to 2.76 Å, 1 Cr at 3.21 Å and 1 Ti at 3.21 Å [AgS₆ octahedron, angles 78 to 102°]", "Cr": "6 S at 2.40 to 2.44 Å [CrS₆ octahedron, angles 86 to 92°]", "Ti": "6 S at 2.36 to 2.50 Å and 1 Ag at 3.21 Å [TiS₆ octahedron, angles 82 to 95°]", "S1": "2 Ti at 2.40 Å, 1 Cr at 2.44 Å and 1 Ag at 2.70 Å", "S2": "1 Cr at 2.40 Å, 2 Ti at 2.49 Å and 2 Ag at 2.76 Å", "S3": "2 Cr at 2.42 Å, 1 Ti at 2.50 Å and 2 Ag at 2.72 Å", "S4": "1 Ti at 2.36 Å, 2 Cr at 2.41 Å and 1 Ag at 2.65 Å"}, "shortest_distances_of_other_pairs_Å": {"Cr–Ti": 3.29, "Ag–Ag": 3.48, "Cr–Cr": 3.48, "Ti–Ti": 3.48}, "lowest_mixture_of_other_formulas": [{"formula": "AgCrS2", "space_group": "R-3m", "share_of_atoms": 0.571, "formation_energy_eV_per_atom": -0.744, "structure_is_by_analogy": true}, {"formula": "TiS2", "space_group": "P-3m1", "share_of_atoms": 0.429, "formation_energy_eV_per_atom": -1.498, "structure_is_from": "the Materials Project"}], "energy_above_that_mixture_meV_per_atom": 13}, "notes_on_the_results": {"notes": ["Through its 6 S, Ag shares faces with 1 Cr and 1 Ti, edges with 2 Ag, and corners with 6 Cr and 6 Ti. Through its 6 S, Cr shares a face with 1 Ag, edges with 2 Cr and 4 Ti, and corners with 6 Ag. Through its 6 S, Ti shares a face with 1 Ag, edges with 4 Cr and 2 Ti, and corners with 6 Ag.", "Another structure of this formula, one from the Materials Project in space group I2_12_12_1, lies 9 meV per atom below the crystal. That structure has a formation energy of −1.063 eV per atom and 19.2 Å³ per atom, and is listed with 14 atoms in its primitive cell. On its own mesh of k-points, that structure's gap is 0.1 eV in r²SCAN (a full calculation may find another magnetic order, and a gap that differs by about 1 eV).", "The AgCrS₂ in the mixture lies 14 meV per atom below a measured form, which is in space group R3m (COD 1534298).", "Without a U, the gap in r²SCAN of a compound with moments on an open d shell can be several times too narrow."]}, "run_times": {"relaxation_and_ground_state": ["The learned potential PET-OMat, first guess at the structure, which DFT may not use (7 atoms): 15 s on 4 vCPUs (AMD EPYC).", "r²SCAN single point, 8 runs (7 atoms): from 9 s (135 k-points, light settings) to 25 s (160 k-points, spin-polarised, light settings) on 4 vCPUs (AMD EPYC), summing to 2.5 min.", "r²SCAN single point, 14 runs (spin-polarised): from 12 s (14 atoms, 80 k-points, light settings) to 2.9 min (28 atoms, 144 k-points) on 16 vCPUs, summing to 7.9 min.", "r²SCAN relaxation, 2 runs (spin-polarised, 6 steps): 15 s (7 atoms, 135 k-points) and 2.8 min (28 atoms, 48 k-points) on 16 vCPUs (AMD EPYC).", "r²SCAN single point with band energies, 3 runs (14 atoms, 288 k-points, spin-polarised): from 25 s (bands at 10 k-points) to 85 s (bands at 125 k-points) on 16 vCPUs (AMD EPYC), summing to 2.4 min.", "Together these used 3.7 vCPU-hours."]}}